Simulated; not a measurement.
{"formula": "Ba2OS", "space_group": "Pnma", "property": "electric field gradients and quadrupole couplings", "method": {"name": "r²SCAN+rVV10", "program": "dft", "known_error": "In our tests on 74 crystals, 83 quadrupole couplings of various elements lay typically 10% from the measured ones, and within 25% four times in five, though small ones can be far off."}, "notes": ["The gradients are for atoms at rest. Vzz is the tensor's principal value of largest size. A coupling is the size of eQVzz/h, for the isotope's tabulated quadrupole moment Q (Stone, IAEA, INDC(NDS)-0833, 2021). A site's number counts its element's sites in the structure's order.", "The remaining notes are on the crystal's structure and ground state.", "The gap in r²SCAN+rVV10 is typically 20 to 30% too narrow, by our tests."], "caution": "Some of these results are doubtful; see the notes after them.", "structure": {"cell": {"a": 6.467, "b": 4.361, "c": 16.866}, "sites": [["Ba", "4c", 0.1815, 0.25, 0.1858], ["Ba", "4c", 0.2589, 0.25, 0.9213], ["O", "4c", 0.2971, 0.25, 0.329], ["S", "4c", 0.2478, 0.25, 0.565]], "relaxed_in": "r²SCAN+rVV10", "starting_structure": "a calculated one from the Open Quantum Materials Database"}, "values": {"sites": {"Ba1": {"Vzz_1e21_V_per_m2": -18.1, "asymmetry": 0.39, "isotope": "137Ba", "quadrupole_coupling_size_MHz": 103, "highest_NQR_line_MHz": 52.9}, "Ba2": {"Vzz_1e21_V_per_m2": -8.66, "asymmetry": 0.65, "isotope": "137Ba", "quadrupole_coupling_size_MHz": 49.4, "highest_NQR_line_MHz": 26.4}, "O": {"Vzz_1e21_V_per_m2": -1.98, "asymmetry": 0.93, "Vzz_axis": "towards a neighbouring Ba", "isotope": "17O", "quadrupole_coupling_size_MHz": 1.23, "highest_NQR_line_MHz": 0.329}, "S": {"Vzz_1e21_V_per_m2": -1.65, "asymmetry": 0.78, "isotope": "33S", "quadrupole_coupling_size_MHz": 2.77, "highest_NQR_line_MHz": 1.52}}}, "ground_state": {"method": "r²SCAN+rVV10", "program": "dft", "energy_above_hull_meV_per_atom": 129, "magnetic_order": "none"}, "notes_on_the_results": {"notes": ["By Löwdin's projections, O's p orbital along the axis of Vzz holds 1.68 electrons, and the two across it 1.65 each on average. These counts move charge from anions to cations, so they compare only between sites with like neighbours, and to about 0.03 electron. In our tests an imbalance of under 0.2 electron followed the gradient poorly.", "Where the asymmetry is near 1, Vzz's sign and axis say little.", "The remaining notes are on the crystal's structure and ground state.", "Another structure of this formula, one built by analogy with a form of Ba₂OTe, in space group P4/nmm, lies 32 meV per atom below the crystal."]}, "run_times": {"this_property": ["r²SCAN+rVV10 single point with electric field gradients (16 atoms, 84 k-points): 7 s on 16 vCPUs (AMD EPYC).", "r²SCAN+rVV10 single point (16 atoms, 84 k-points): 19 s on 16 vCPUs (Intel Xeon).", "Together these used 6.9 vCPU-minutes."]}}